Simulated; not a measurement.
{"formula": "NaPtO(SO4)", "space_group": "C2/c", "property": "relaxed structure and formation energy", "method": {"name": "r²SCAN", "program": "dft", "known_error": "On oxides and halides in our tests, it missed measured formation enthalpies by 0.07 eV per atom and volumes by 1% on average. Its competing phases and elements may have used any of our builds. Put on one zero, their energies agreed within 0.13 meV per atom in nine of ten, but about one magnetic run in fifty ended in another state."}, "notes": ["A learned potential took the relaxation's first steps, and DFT finished it. No distortion of lower symmetry was looked for, except any that an order of spins or orbitals brings, so the crystal may be unstable against one.", "The hull is built from a list of measured and predicted phases of these elements, in the same method. Most of those were relaxed by a learned potential and then loosely by DFT, which in a few left the potential's cell as it was.", "In our tests the cohesive energies of 22 transition metals missed by 0.4 eV per atom on average, and a compound carries its elements' errors in proportion.", "A label such as O1 counts that element's sites, in the structure's order.", "The formation energy is relative to bcc Na, fcc Pt, orthorhombic S₈ and O₂ molecules.", "Our list of phases has no other structure of this formula, so none was compared.", "Its gap is called direct or indirect in the zone of the magnetic cell, which is twice as large as the crystal's primitive cell and folds its bands.", "The calculation leaves out spin–orbit coupling, which may narrow its gap.", "r²SCAN can choose the wrong magnetic order, or give one to a crystal that really has none."], "caution": "Some of these results are doubtful; see the notes after them.", "values": {"formation_energy_eV_per_atom": -1.313, "energy_above_hull_meV_per_atom": 73, "cohesive_energy_eV_per_atom": 4.3, "band_gap_eV": 0.31, "gap_is_direct": false, "least_direct_gap_eV": 0.38, "density_g_per_cm3": 5.15, "volume_Å3_per_atom": 13.32, "magnetic_order": "antiferromagnetic", "kind_of_order_is_decided_in_this_method": true, "net_moment_μB_per_formula_unit": 0.0, "dimensions_of_bonding": 3, "is_polar": false, "nearest_neighbours_Å": {"S–O": 1.45, "Pt–O": 1.89, "Na–O": 2.36}, "neighbours": {"Na": "7 O at 2.36 to 2.73 Å [2 more O at 3.22 Å]", "Pt": "4 O (2 at 1.89 and 2 at 2.04 Å) [PtO₄ square]", "S": "4 O (2 at 1.45 and 2 at 1.53 Å)", "O1": "2 Pt at 1.89 Å (121° apart) and 1 Na at 2.36 Å", "O2": "1 S at 1.45 Å and 2 Na at 2.48 and 2.57 Å", "O3": "1 S at 1.53 Å, 1 Pt at 2.04 Å (S–O–Pt 113°) and 1 Na at 2.73 Å"}, "shortest_distances_of_other_pairs_Å": {"Pt–Pt": 3.3, "Na–Pt": 3.68}, "lowest_mixture_of_other_formulas": [{"formula": "Na2S2O7", "space_group": "P-1", "share_of_atoms": 0.688, "formation_energy_eV_per_atom": -1.748, "structure_is_from": "the Materials Project"}, {"formula": "Pt3O4", "space_group": "Pm-3n", "share_of_atoms": 0.219, "formation_energy_eV_per_atom": -0.575, "structure_is_from": "the Materials Project"}, {"formula": "PtO2", "space_group": "Pnnm", "share_of_atoms": 0.094, "formation_energy_eV_per_atom": -0.625, "structure_is_from": "the Materials Project"}], "energy_above_that_mixture_meV_per_atom": 73}, "structure": {"cell": {"a": 7.348, "b": 8.85, "c": 6.609, "beta": 97.51}, "sites": [["Na", "4e", 0, 0.3717, 0.25], ["Pt", "4a", 0, 0, 0], ["S", "4e", 0, 0.7188, 0.25], ["O", "4e", 0, 0.1046, 0.25], ["O", "8f", 0.104, 0.3722, 0.9074], ["O", "8f", 0.1313, 0.1768, 0.6545]], "relaxed_in": "r²SCAN", "before_relaxation": {"source": "a calculated one from the Alexandria database", "space_group": "C2/c", "cell": {"a": 7.812, "b": 8.938, "c": 6.702, "beta": 97.47}, "sites": [["Na", "4e", 0, 0.3716, 0.25], ["Pt", "4a", 0, 0, 0], ["S", "4e", 0, 0.7176, 0.25], ["O", "4e", 0, 0.1045, 0.25], ["O", "8f", 0.1021, 0.3731, 0.9035], ["O", "8f", 0.1231, 0.1785, 0.6513]]}}, "notes_on_the_results": {"notes": ["Through its 7 O, Na shares edges with 2 Na and 1 S, and corners with 4 Pt and 4 S. Through its 4 O, Pt shares corners with 4 Na, 2 Pt (Pt–O–Pt 121°) and 2 S. Through its 4 O, S shares an edge with 1 Na, and corners with 4 Na and 2 Pt.", "Its bands and formation energy have no values with spin–orbit coupling, since the further runs for that didn't find the crystal's gap again, even without the coupling. In r²SCAN their gaps are 0.33 eV with it and 0.38 eV without it, on their own k-mesh.", "In r²SCAN, a gap as narrow as this crystal's is often half the real one, or less."]}, "run_times": {"relaxation_and_ground_state": ["The learned potential PET-MAD, first guess at the structure, which DFT may not use (16 atoms): 13 s on 4 vCPUs (AMD EPYC).", "r²SCAN single point, 4 runs (16 atoms): from 6 s (96 k-points, light settings) to 18 s (45 k-points, spin-polarised) on 4 vCPUs, summing to 37 s.", "r²SCAN single point, 10 runs: from 7 s (16 atoms, 96 k-points, spin-polarised, light settings) to 56 s (32 atoms, 216 k-points, spin-polarised) on 16 vCPUs (Intel Xeon), summing to 3.5 min.", "r²SCAN relaxation, 2 runs (16 atoms): 11 s (96 k-points, 7 steps) and 11 s (180 k-points, 3 steps) on 16 vCPUs (Intel Xeon).", "r²SCAN single point (32 atoms, 90 k-points, spin-polarised): 1.9 min on 16 vCPUs (Intel Xeon).", "r²SCAN single point with band energies, 4 runs (32 atoms, spin-polarised): from 20 s (36 k-points, bands at 15 k-points) to 99 s (216 k-points, bands at 114 k-points) on 16 vCPUs, summing to 3.3 min.", "r²SCAN+SOC single point with band energies, 2 runs (32 atoms, 36 k-points): 37 s (bands at 15 k-points) and 1.8 min (with a search for the band edges over many further k-points) on 16 vCPUs.", "Together these used 3.1 vCPU-hours."]}}